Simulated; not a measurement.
{"series": "Competing phases: rutile TiO₂ with 1 M for Ti and 1 P for Ti in 16 formula units, in the lowest arrangement found, stress-free", "what_changes": "M", "about": "These values are gathered from the members' own records, and the series may have further members that aren't given here. A pair of members is compared in the methods that have both. The methods disagree on it if two put it in opposite orders, each by more than any stated margin, and it's otherwise too close to tell if one is within that margin. Signs are counted likewise. A percentage is null where the mean size is within the margin. Agreement between methods doesn't show that they're right.", "quantities": [{"quantity": "the anatase phase's energy over the rutile one's, in meV per formula unit", "methods_and_checks": ["DFT in VASP at 0 K, in small ordered cells, from structures that the learned potential PET-MAD proposed. Each functional has its own relaxations, but for HSE06, which is on the r²SCAN+rVV10 structures. Of the checks against measurements that bear on such cells, r²SCAN+rVV10 passed none and missed 1, as the members' records say. A doped cell is one arrangement in one shape of cell, either of which can decide the sign of a change. Every method here puts undoped anatase, brookite and α-PbO₂-type TiO₂ below rutile, though all three are measured to lie above it."], "members": [{"member": "Al", "r²SCAN+rVV10": 8.6, "PBEsol": -43.3, "LDA": -21.0, "HSE06": -71.0}, {"member": "Ga", "r²SCAN+rVV10": -2.9, "PBEsol": -56.7, "LDA": -31.6, "HSE06": -82.2}, {"member": "In", "r²SCAN+rVV10": -12.6, "PBEsol": -60.1, "LDA": -19.0, "HSE06": -106.5}, {"member": "La", "note": "The rutile cell is partly rebuilt, since its framework has 1 bond that the ideal phase lacks. ", "r²SCAN+rVV10": -6.2, "PBEsol": -59.7, "LDA": -36.2, "HSE06": -90.5}, {"member": "Sc", "note": "The anatase cell ends in another form in the LDA than in r²SCAN+rVV10 and PBEsol, so their values are for different structures, in which some distances differ by about 2.2 Å or more, even at one volume.", "r²SCAN+rVV10": -15.4, "PBEsol": -59.8, "LDA": -18.2, "HSE06": -108.5}, {"member": "Y", "note": "The rutile cell ends in another form in the LDA than in r²SCAN+rVV10 and PBEsol, so their values are for different structures, in which some distances differ by about 3.2 Å or more, even at one volume. ", "r²SCAN+rVV10": -6.2, "PBEsol": -61.1, "LDA": -26.5, "HSE06": -89.1}], "agreement": {"margin": 1.5, "all methods": {"on_each_member's_sign": {"agree": 5, "disagree": 1}, "on_each_pair's_order": {"agree": 4, "disagree": 9, "too_close_to_tell": 2}}, "PBEsol against r²SCAN+rVV10": {"on_each_member's_sign": {"agree": 5, "disagree": 1}, "on_each_pair's_order": {"agree": 9, "disagree": 0, "too_close_to_tell": 6}, "mean_difference": -51.0, "mean_absolute_difference_as_percent_of_the_mean_size": 589.6, "mean_absolute_difference_in_changes_between_members_as_percent_of_their_mean_size": 49.0}, "LDA against r²SCAN+rVV10": {"on_each_member's_sign": {"agree": 5, "disagree": 1}, "on_each_pair's_order": {"agree": 4, "disagree": 9, "too_close_to_tell": 2}, "mean_difference": -19.6, "mean_absolute_difference_as_percent_of_the_mean_size": 227.0, "mean_absolute_difference_in_changes_between_members_as_percent_of_their_mean_size": 143.5}, "HSE06 against r²SCAN+rVV10": {"on_each_member's_sign": {"agree": 5, "disagree": 1}, "on_each_pair's_order": {"agree": 14, "disagree": 0, "too_close_to_tell": 1}, "mean_difference": -85.5, "mean_absolute_difference_as_percent_of_the_mean_size": 988.6, "mean_absolute_difference_in_changes_between_members_as_percent_of_their_mean_size": 77.1}}}, {"quantity": "the α-PbO₂-type phase's energy over the rutile one's, in meV per formula unit", "methods_and_checks": ["DFT in VASP at 0 K, in small ordered cells, from structures that the learned potential PET-MAD proposed. Each functional has its own relaxations, but for HSE06, which is on the r²SCAN+rVV10 structures. Of the checks against measurements that bear on such cells, r²SCAN+rVV10 passed none and missed 1, as the members' records say. A doped cell is one arrangement in one shape of cell, either of which can decide the sign of a change. Every method here puts undoped anatase, brookite and α-PbO₂-type TiO₂ below rutile, though all three are measured to lie above it."], "members": [{"member": "Al", "r²SCAN+rVV10": -5.5, "PBEsol": -9.0, "LDA": -39.7, "HSE06": 31.3}, {"member": "Ga", "r²SCAN+rVV10": -11.6, "PBEsol": -15.3, "LDA": -43.6, "HSE06": 25.9}, {"member": "In", "r²SCAN+rVV10": -38.9, "PBEsol": -21.1, "LDA": -18.0, "HSE06": -26.1}, {"member": "La", "note": "The rutile cell is partly rebuilt, since its framework has 1 bond that the ideal phase lacks. The α-PbO₂-type cell is partly rebuilt, since its framework has 2 bonds that the ideal phase lacks.", "r²SCAN+rVV10": -65.5, "PBEsol": -49.9, "LDA": -68.9, "HSE06": -40.4}, {"member": "Sc", "r²SCAN+rVV10": -42.5, "PBEsol": -23.5, "LDA": -17.5, "HSE06": -29.7}, {"member": "Y", "note": "The rutile cell ends in another form in the LDA than in r²SCAN+rVV10 and PBEsol, so their values are for different structures, in which some distances differ by about 3.2 Å or more, even at one volume. The α-PbO₂-type cell is partly rebuilt, since its framework has 2 bonds that the ideal phase lacks.", "r²SCAN+rVV10": -54.2, "PBEsol": -41.5, "LDA": -48.0, "HSE06": -26.8}], "agreement": {"margin": 1.5, "all methods": {"on_each_member's_sign": {"agree": 4, "disagree": 2}, "on_each_pair's_order": {"agree": 8, "disagree": 5, "too_close_to_tell": 2}}, "PBEsol against r²SCAN+rVV10": {"on_each_member's_sign": {"agree": 6, "disagree": 0}, "on_each_pair's_order": {"agree": 15, "disagree": 0}, "mean_difference": 9.65, "mean_absolute_difference_as_percent_of_the_mean_size": 33.1, "mean_absolute_difference_in_changes_between_members_as_percent_of_their_mean_size": 41.8}, "LDA against r²SCAN+rVV10": {"on_each_member's_sign": {"agree": 6, "disagree": 0}, "on_each_pair's_order": {"agree": 10, "disagree": 4, "too_close_to_tell": 1}, "mean_difference": -2.92, "mean_absolute_difference_as_percent_of_the_mean_size": 55.8, "mean_absolute_difference_in_changes_between_members_as_percent_of_their_mean_size": 107.6}, "HSE06 against r²SCAN+rVV10": {"on_each_member's_sign": {"agree": 4, "disagree": 2}, "on_each_pair's_order": {"agree": 13, "disagree": 1, "too_close_to_tell": 1}, "mean_difference": 25.4, "mean_absolute_difference_as_percent_of_the_mean_size": 69.8, "mean_absolute_difference_in_changes_between_members_as_percent_of_their_mean_size": 45.9}}}]}